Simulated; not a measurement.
{"formula": "CaMg4Ag2", "space_group": "Cmmm", "property": "Bader charges", "method": {"name": "r²SCAN, with Bader's analysis of the density", "program": "our DFT code", "known_error": "In our tests on over 100 crystals, our DFT code's and VASP's mean charges of an element differed by 0.01 e in the median, and by about 0.3 e at most, in perchlorates, where our DFT code's match a calculation with all the electrons."}, "notes": ["Sites are numbered by element in the order of the structure's list, and are given only where an element's atoms differ by 0.05 e or more.", "A Bader charge is not an oxidation state: in a salt it's usually smaller, and in an alloy it also counts how the atoms share the space.", "Our own script averages the atoms' charges, and gives any maximum of the density on a bond between two like atoms of a non-metal or metalloid to those atoms.", "Electrons between the atoms, as in an electride, count as an atom's unless the density has a maximum there."], "values": {"mean_charges_e": {"Ca": 1.42, "Mg": 0.81, "Ag": -2.34}, "charges_of_unlike_sites_e": {"Mg1": 0.71, "Mg2": 0.91}, "mean_basin_volumes_Å3": {"Ca": 16.2, "Mg": 14.6, "Ag": 43.7}}, "structure": {"cell": {"a": 4.351, "b": 16.89, "c": 4.407}, "sites": [["Ca", "2a", 0, 0, 0], ["Mg", "4i", 0, 0.3205, 0], ["Mg", "4j", 0, 0.1808, 0.5], ["Ag", "4j", 0, 0.4202, 0.5]], "relaxed_in": "r²SCAN", "starting_structure": "a calculated one from the Alexandria database"}, "ground_state": {"method": "r²SCAN", "program": "our DFT code", "energy_above_hull_meV_per_atom": 53, "magnetic_order": "none"}, "notes_on_the_results": {"notes": ["The remaining notes are on the crystal's structure and ground state.", "Another structure of this formula, one from Alexandria in space group P4_2/mnm, lies 42 meV per atom below the crystal."]}, "run_times": {"this_property": ["Our DFT code, r²SCAN single point with Bader charges (7 atoms, 576 k-points): 13 s on 16 vCPUs (AMD EPYC)."]}}